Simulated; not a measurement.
{"formula": "Rh2TaGe", "space_group": "Cmcm", "property": "electric field gradients and quadrupole couplings", "method": {"name": "r²SCAN", "program": "dft", "known_error": "In our tests on 74 crystals, 83 quadrupole couplings of various elements lay typically 10% from the measured ones, and within 25% four times in five, though small ones can be far off."}, "notes": ["The gradients are for atoms at rest. Vzz is the tensor's principal value of largest size. A coupling is the size of eQVzz/h, for the isotope's tabulated quadrupole moment Q (Stone, IAEA, INDC(NDS)-0833, 2021).", "Spin–orbit coupling is left out, which can move the gradients at and beside Ta. In our tests it moved some heavy elements' by next to nothing, and Bi's in Bi₂Se₃ by over half."], "caution": "Some of these results are doubtful; see the notes after them.", "structure": {"cell": {"a": 3.402, "b": 10.249, "c": 6.97}, "sites": [["Rh", "8f", 0, 0.1268, 0.0501], ["Ta", "4c", 0, 0.4673, 0.25], ["Ge", "4c", 0, 0.7453, 0.25]], "relaxed_in": "r²SCAN", "starting_structure": "a calculated one from the Alexandria database"}, "values": {"sites": {"Rh": {"Vzz_1e21_V_per_m2": 5.28, "asymmetry": 0.44}, "Ta": {"Vzz_1e21_V_per_m2": 15.6, "asymmetry": 0.11, "isotope": "181Ta", "quadrupole_coupling_size_MHz": 1193, "highest_NQR_line_MHz": 255}, "Ge": {"Vzz_1e21_V_per_m2": -5.13, "asymmetry": 0.54, "Vzz_axis": "along c", "isotope": "73Ge", "quadrupole_coupling_size_MHz": 24.3, "highest_NQR_line_MHz": 3.95}}}, "ground_state": {"method": "r²SCAN", "program": "dft", "energy_above_hull_meV_per_atom": 69, "magnetic_order": "none"}, "notes_on_the_results": {"notes": ["By Löwdin's projections, Ge's p orbital along the axis of Vzz holds 1.05 electrons, and the two across it 0.98 each on average. These counts move charge from anions to cations, so they compare only between sites with like neighbours, and to about 0.03 electron. In our tests an imbalance of under 0.2 electron followed the gradient poorly.", "At Rh and Ta, a coarser mesh of k-points may change the gradient by up to a quarter, or by 0.04 × 10²¹ V/m² where it is small."]}, "run_times": {"this_property": ["r²SCAN single point with electric field gradients, 2 runs (8 atoms): 9 s (1,600 k-points) and 21 s (3,072 k-points) on 16 vCPUs (AMD EPYC).", "r²SCAN single point (8 atoms, 750 k-points): 50 s on 4 vCPUs (Intel Xeon).", "Together these used 11 vCPU-minutes."]}}